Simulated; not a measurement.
{"formula": "Sr2GaAlSe5", "space_group": "Cmc2_1", "property": "point defect", "of": {"defect": "Li on Sr's site", "site": ["Sr", "4a", 0, 0.1156, 0]}, "method": {"name": "r²SCAN+rVV10 supercell at one k-point, searched from several starting structures in PBEsol, corrected for its size, and set against HSE06's band edges", "program": "VASP 6.6.1, with our DFT code for the band edges and the permittivity, and pydefect 0.10.1 for the correction", "known_error": "Twenty-four acceptors' levels were 0.26 eV from measured ones on average, and mostly too deep, and localised holes were up to 0.8 eV too deep; formation energies were 0.5 eV off for Schottky and Frenkel pairs, nearly all in halides, and a like calculation of neutral oxygen vacancies was 0.8 eV off."}, "notes": ["Only the nearest neighbours are listed, so longer bonds may be left out.", "The remaining notes are on the crystal's structure and ground state.", "The gap in r²SCAN+rVV10 is typically 20 to 30% too narrow, by our tests."], "caution": "Some of these results are doubtful; see the notes after them.", "structure": {"cell": {"a": 3.889, "b": 18.713, "c": 12.404}, "sites": [["Sr", "4a", 0, 0.1156, 0], ["Sr", "4a", 0, 0.1231, 0.3794], ["Ga", "4a", 0, 0.4371, 0.2329], ["Al", "4a", 0, 0.2265, 0.6575], ["Se", "4a", 0, 0.0429, 0.6222], ["Se", "4a", 0, 0.2835, 0.0216], ["Se", "4a", 0, 0.3114, 0.2926], ["Se", "4a", 0, 0.3525, 0.687], ["Se", "4a", 0, 0.4956, 0.4007]], "relaxed_in": "r²SCAN+rVV10", "starting_structure": "a calculated one from the Alexandria database"}, "values": {"host_band_gap_eV": 2.27, "stable_charges": [0, -1], "further_charges_may_be_stable": true, "transition_levels": [{"charges": "0/-1", "above_valence_band_eV": 0.53, "below_conduction_band_eV": 1.74, "kind": "hole localised at the defect"}], "formation_energy_with_fermi_level_at_valence_band_top_eV": {"+1": 1.02, "0": 0.7, "-1": 1.24}, "formation_energy_with_fermi_level_in_mid_gap_eV": 0.1, "growth_for_these_energies": {"favours_the_defect": "most", "chemical_potentials_from_elements_at_0_K_eV": {"Li": -2.24, "Sr": -4.78}, "in_equilibrium_with": ["the phases into which the crystal would decompose, in its place", "elemental Se", "solid SrSe from the Materials Project", "solid SrAl₂Se₄ from the Materials Project", "solid LiAlSe₂ from the Materials Project"]}, "unpaired_electrons": {"0": 1, "-1": 0}, "capture_of_a_carrier": {"charge_before": 0, "captures": "electron", "zero_phonon_line_eV": 1.74, "relaxation_energy_eV": 0.77, "mean_phonon_energy_meV": 25, "huang_rhys_factor": 30.4, "classical_barrier_to_nonradiative_capture_eV": 0.3, "emission_peak_if_radiative_eV": 0.97, "emission_width_at_300_K_eV": 0.49}}, "ground_state": {"method": "r²SCAN+rVV10", "program": "our DFT code", "energy_above_hull_meV_per_atom": 67, "magnetic_order": "none"}, "notes_on_the_results": {"notes": ["Charges from +1 to −1 were calculated, in a supercell of 54 atoms whose images lie 11.0 Å apart. There, at one mean-value k-point, away from Γ, VASP relaxed ten defect structures with PBEsol, and then, with r²SCAN+rVV10, the best at each charge that the defect held. A relaxation stops, often at its first step in the second functional, once it is predicted to gain under 4 meV more in the first or 8 meV in the second, and that gain is counted. One that runs out of steps may have up to 50 meV left. The size correction (after Kumagai and Oba) uses a static permittivity of 12.5 to 16.3 by axis. Of two sites it is on the one that is lowest at a charge of −1, by 0.08 eV in PBEsol. Its other charges were started only there, and on another site its levels may differ.", "Aligned by the mean electrostatic potential, HSE06's valence-band top lies 0.32 eV below r²SCAN+rVV10's, and its conduction-band bottom 0.17 eV above r²SCAN+rVV10's, whose gap is 1.77 eV with the supercell's settings. Unless it is said below, a deep level stays put while those edges move, so its depth changes by that edge's shift.", "At the level (0/−1) the hole is localised on a pair of Se that were 3.41 Å apart. Its energy is taken from the orbital that it empties, in the distorted cell with that orbital filled, since r²SCAN would spread it out, and moves with the valence-band top from r²SCAN to HSE06. It isn't known whether the defect can turn positive, since no starting structure put a second hole into the first one's distortion.", "At a charge of −1, it has 5 Se at 2.66 to 3.11 Å, where Sr had 8 Se at 3.08 to 3.50 Å (of which 3 Se are now 3.68 to 4.38 Å away), and lies 0.9 Å off the site. At a charge of 0 the defect has the localised hole. It is shared by two Se, which close from 3.41 to 3.05 Å and hold 41% and 38% of its orbital.", "At a charge of +1 it or the atoms near it can rearrange, but the best such structure that was found misses being stable by 0.32 eV where it comes nearest: it has 6 Se at 2.60 to 3.55 Å, where Sr had 8 Se at 3.08 to 3.50 Å (of which 2 Se are now 3.54 to 3.83 Å away), and lies 0.6 Å off the site, and 2 Se atoms have moved 0.8 Å towards the defect's site, and two Se have formed a bond of 2.44 Å.", "These energies put the crystal 67 meV per atom above its competing phases of other formulas, so it is taken as level with them, which narrows the chemical potentials' range or fixes them.", "At a charge of 0 the defect can capture an electron from the conduction-band bottom, which frees 1.74 eV. The atoms then move, by 4.0 amu^½ Å in mass-weighted distance, and give 0.77 eV to phonons, so the emission peaks at 0.97 eV. Of that relaxation, 0.18 eV is the correction for the cell's size, mostly for the ions' polarisation beyond it. The motion and its forces are only those within the cell. By the forces that set off that motion, the phonons' mean energy is 25 meV, and so the Huang–Rhys factor is 30. That makes the band 0.33 eV wide at half its height in the cold, and 0.49 eV at 300 K. The two states' parabolas cross 0.30 eV up, which is the classical barrier to capture without light. Any error in HSE06's gap passes into these energies. Stiff modes rule the phonons' mean energy, so the Huang–Rhys factor is a lower bound. In our tests in GaN, this method's emission peaks were 0.15 to 0.9 eV too low.", "With the Fermi level less than 1.03 eV below the conduction-band bottom its energy is below zero, so it would form until it had pushed the Fermi level back. No growth is in equilibrium with so unstable a crystal. Its own atoms' chemical potentials are on average 0.07 eV higher than those that are used, and one element's may be many times that, which would shift the formation energies, but not the levels."]}, "run_times": {"this_property": ["Our DFT code, r²SCAN single point, 2 runs (18 atoms): 13 s (20 k-points) and 39 s (80 k-points) on 4 vCPUs (AMD EPYC).", "Our DFT code, r²SCAN single point with band energies (18 atoms, 20 k-points, bands at 48 k-points): 17 s on 16 vCPUs (AMD EPYC).", "Our DFT code, r²SCAN single point with band energies, 2 runs (18 atoms): 20 s (20 k-points, bands at 8 k-points) and 31 s (81 k-points, bands at 4 k-points) on 4 vCPUs (AMD EPYC).", "Our DFT code, HSE06 single point with band energies (18 atoms, 20 k-points, bands at 1 k-point): 3.3 min on 16 vCPUs (AMD EPYC).", "Our DFT code, r²SCAN DFPT Γ-point phonons, permittivity and Born charges with their ground state (18 atoms, 40 k-points, further k-points of its own for the field's response): 2.8 min on 16 vCPUs (AMD EPYC).", "pydefect, finite-size charge corrections, 17 runs: 2 to 5 s each on 4 vCPUs, summing to 45 s.", "Its runs, timed or not, include those on the perfect crystal, and any on an element, but not those behind its hull of competing phases."]}}